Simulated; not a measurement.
{"formula": "KTlZrF6", "space_group": "P-31c", "property": "Bader charges", "method": {"name": "r²SCAN, with Bader's analysis of the density", "program": "our DFT code", "known_error": "In our tests on over 100 crystals, our DFT code's and VASP's mean charges of an element differed by 0.01 e in the median, and by about 0.3 e at most, in perchlorates, where our DFT code's match a calculation with all the electrons."}, "notes": ["A Bader charge is not an oxidation state: in a salt it's usually smaller, and in an alloy it also counts how the atoms share the space.", "Our own script averages the atoms' charges, and gives any maximum of the density on a bond between two like atoms of a non-metal or metalloid to those atoms.", "The values leave out spin–orbit coupling.", "The remaining notes are on the crystal's structure and ground state.", "The gap of a halide in r²SCAN is typically 25 to 35% too narrow, by our tests.", "With spin–orbit coupling a gap in r²SCAN is usually too narrow, so it needn't be nearer the real one than the gap without."], "structure": {"cell": {"a": 6.497, "c": 9.752}, "sites": [["K", "2c", "1/3", "2/3", 0.25], ["Tl", "2b", 0, 0, 0], ["Zr", "2d", "2/3", "1/3", 0.25], ["F", "12i", 0.0718, 0.4099, 0.6358]], "relaxed_in": "r²SCAN", "starting_structure": "a calculated one from the Alexandria database"}, "values": {"mean_charges_e": {"K": 0.91, "Tl": 0.92, "Zr": 2.86, "F": -0.78}, "mean_basin_volumes_Å3": {"K": 20.6, "Tl": 33.5, "Zr": 9.9, "F": 18.3}}, "ground_state": {"method": "r²SCAN", "program": "our DFT code", "energy_above_hull_meV_per_atom": 52, "magnetic_order": "none"}, "notes_on_the_results": {"notes": ["The basins leave out 2% of the cell, where the density is under 0.001 electrons per bohr³."]}, "run_times": {"this_property": ["Our DFT code, r²SCAN single point with Bader charges (18 atoms, 144 k-points): 30 s on 4 vCPUs (Intel Xeon)."]}}